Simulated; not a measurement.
{"material": "amorphous Si₅₆B₂₂P₂₂ oxide", "family": "silicate glasses and oxynitrides", "design": {"base": "Si", "second": "B", "second_percent": 22, "third": "P", "third_percent": 22, "fourth": null, "fourth_percent": 0, "nitrogen": 0}, "nominal_atomic_percent": {"B": 7.33, "O": 66.67, "P": 7.33, "Si": 18.67}, "method": "One cell of this glass, which learned potentials quenched from the melt and DFT then relaxed. One cell's values scatter about the glass's. Springs kept the hot anions from pairing. So fast a quench leaves more disorder than a real glass has, and the composition may really crystallise or unmix. VASP then calculated the cells in r²SCAN+rVV10 at one k-point, without spin. A cell counts as relaxed if no force is over 0.15 eV/Å. A learned potential proposes how the ions follow a strain or a field, and directions in which it slides are pinned. That can leave one cell's modulus a fifth too high. The moduli are Voigt's averages, an upper bound. Neighbours are counted within 1.32 times the cation's usual distance to its three nearest anions, and their means are over the cations. The mean bond length averages each kind of bond's median. The formation energy is from the elements' crystals and molecules, whose runs had their own cutoff and k-meshes, with no correction. The electrons' responses are plain r²SCAN's. The spectrum is of independent electrons on a finer mesh, with the empty bands raised by HSE06's shift. Tauc's line is fitted where α is 30,000 to 200,000 per cm, and no gap is given where it ends well below the cells' lowest transitions. The index is at 633 nm, from ε∞ in a finite field, with that spectrum's dispersion.", "check_against_measurements": {"summary": "Against measurements on dense films and bulk glasses of oxides and oxynitrides, this method's mean error, and its root-mean-square error in a change, were: density 1% low and 5% (45 cases); Young's modulus 18% low and 21% (29 cases); index 1% high and 3% (34 cases); dielectric constant κ 3% low and 37% (76 cases); Tauc gap 13% low and 23% (31 cases, and 1 with no value). Over amorphous materials of all sorts, they were 1% high and 2% for 50 bond lengths, and 1% high and 13% for 53 coordination numbers. No formation energy or thermal conductivity was compared.", "properties": {"density": {"bar": "met", "least_change_taken_as_resolved": "12%"}, "Young's modulus": {"bar": "missed, with an error in a change of 21% (23% among films), against a bar of 11% and 64% for predicting no change", "least_change_taken_as_resolved": "26%"}, "refractive index": {"bar": "missed, with an error in a change of 4.1% among films, against a bar of 3.5% and 19% for predicting no change", "least_change_taken_as_resolved": "7%"}, "dielectric constant κ": {"bar": "missed, with an error in a change of 37% (45% among films), against a bar of 15% and 90% for predicting no change", "least_change_taken_as_resolved": "57%"}, "Tauc gap": {"bar": "missed, with an error in a change of 23%, against a bar of 9% and 39% for predicting no change", "least_change_taken_as_resolved": "26%"}, "mean bond length": {"bar": "missed, with an error in a change of 2.7% among films, against a bar of 2% and 22% for predicting no change", "least_change_taken_as_resolved": "4%"}, "mean coordination number": {"bar": "missed, with an error in a change of 13% (15% among films), against a bar of 10% and 69% for predicting no change", "least_change_taken_as_resolved": "17%"}}}, "atoms_in_the_cell": {"B": 7, "O": 64, "P": 7, "Si": 18}, "density_g_per_cm3": 2.204, "youngs_modulus_gpa": 50.207, "mean_coordination": 3.812, "mean_bond_length_angstrom": 1.558, "formation_energy_ev_per_atom": -2.719, "bulk_modulus_gpa": 26.79, "shear_modulus_gpa": 21.137, "failures": [], "structure_from_the_learned_potential": {"cubic_cell_side_angstrom": 11.116, "positions_angstrom": {"B": [[9.476, 9.251, 10.469], [5.579, 2.993, 0.6], [2.815, 7.406, 9.43], [7.331, 0.934, 7.26], [2.56, 3.47, 7.905], [0.409, 4.611, 4.258], [4.765, 10.787, 4.793]], "O": [[0.947, 10.267, 4.99], [7.777, 6.291, 8.409], [5.14, 3.228, 6.496], [9.914, 10.946, 7.61], [8.66, 3.734, 9.849], [1.678, 7.141, 10.121], [5.26, 0.002, 3.49], [0.962, 0.382, 8.88], [7.087, 5.516, 5.939], [5.791, 2.534, 4.161], [3.64, 0.079, 0.904], [7.073, 10.733, 7.465], [6.955, 8.072, 6.77], [5.012, 9.213, 7.894], [3.596, 6.877, 3.709], [11.024, 7.372, 0.949], [4.923, 3.152, 1.798], [3.573, 8.958, 2.349], [8.62, 5.093, 3.866], [4.962, 6.96, 1.546], [6.348, 0.095, 1.186], [10.984, 3.904, 5.294], [7.925, 0.509, 3.259], [10.943, 9.222, 2.801], [9.096, 2.621, 3.353], [5.296, 6.137, 7.747], [3.646, 4.195, 3.853], [9.455, 1.149, 1.289], [7.003, 7.245, 4.07], [7.039, 9.239, 2.709], [5.227, 1.937, 10.911], [1.459, 5.455, 4.459], [1.685, 10.977, 2.572], [2.327, 8.427, 6.062], [8.656, 9.125, 4.695], [5.624, 9.806, 5.381], [7.025, 1.534, 6.033], [6.532, 3.889, 0.236], [3.759, 8.224, 9.932], [9.24, 9.245, 0.693], [10.966, 4.516, 3.02], [2.412, 6.9, 1.548], [3.547, 5.701, 6.036], [2.755, 2.14, 8.09], [7.773, 1.766, 8.251], [8.924, 7.607, 2.65], [6.065, 4.976, 3.454], [2.941, 6.768, 8.194], [10.01, 1.498, 9.546], [1.749, 9.278, 0.581], [3.384, 10.302, 4.66], [1.393, 4.021, 7.454], [8.949, 8.309, 9.65], [8.94, 4.293, 1.312], [0.708, 1.719, 6.55], [7.944, 6.101, 10.921], [4.647, 0.895, 5.656], [3.581, 4.383, 8.222], [10.402, 0.584, 3.602], [2.443, 10.82, 6.892], [5.211, 10.459, 10.118], [9.912, 3.282, 7.597], [10.369, 10.201, 10.029], [6.378, 8.047, 9.884]], "P": [[5.597, 2.106, 5.67], [3.756, 7.405, 2.227], [7.956, 8.394, 3.646], [10.512, 0.151, 8.903], [9.231, 1.185, 2.731], [3.846, 5.736, 7.522], [2.318, 9.828, 5.654]], "Si": [[8.011, 4.488, 0.008], [5.131, 8.993, 9.475], [1.427, 7.695, 0.513], [9.044, 2.592, 8.792], [1.731, 0.97, 7.558], [6.199, 9.512, 6.819], [3.045, 5.557, 4.475], [9.396, 4.132, 2.833], [5.082, 0.374, 0.23], [0.144, 3.228, 6.723], [5.094, 3.712, 3.292], [6.609, 10.816, 2.718], [2.673, 10.143, 1.615], [0.421, 10.546, 3.488], [6.816, 6.529, 7.15], [7.754, 7.202, 9.76], [7.207, 5.663, 4.332], [10.052, 8.376, 1.778]]}}, "structure_relaxed_by_dft": {"cubic_cell_side_angstrom": 11.114, "positions_angstrom": {"B": [[9.483, 9.255, 10.471], [5.568, 2.995, 0.591], [2.803, 7.402, 9.416], [7.336, 0.935, 7.255], [2.581, 3.464, 7.896], [0.411, 4.627, 4.253], [4.761, 10.778, 4.792]], "O": [[0.955, 10.242, 5.003], [7.77, 6.286, 8.415], [5.143, 3.23, 6.473], [9.909, 10.976, 7.607], [8.657, 3.737, 9.853], [1.665, 7.142, 10.113], [5.252, 11.108, 3.486], [0.955, 0.393, 8.874], [7.067, 5.514, 5.935], [5.779, 2.518, 4.153], [3.634, 0.083, 0.905], [7.076, 10.73, 7.457], [6.961, 8.068, 6.764], [5.007, 9.213, 7.881], [3.606, 6.885, 3.703], [11.032, 7.348, 0.972], [4.921, 3.147, 1.796], [3.556, 8.968, 2.362], [8.613, 5.088, 3.871], [4.989, 7.012, 1.562], [6.339, 0.106, 1.181], [10.998, 3.904, 5.286], [7.913, 0.512, 3.263], [10.948, 9.19, 2.833], [9.105, 2.611, 3.361], [5.29, 6.152, 7.738], [3.637, 4.198, 3.854], [9.456, 1.125, 1.312], [6.998, 7.24, 4.058], [7.032, 9.234, 2.694], [5.213, 1.939, 10.897], [1.46, 5.475, 4.446], [1.667, 10.978, 2.582], [2.349, 8.416, 6.067], [8.634, 9.125, 4.674], [5.623, 9.794, 5.374], [7.017, 1.537, 6.024], [6.518, 3.896, 0.229], [3.753, 8.218, 9.917], [9.28, 9.254, 0.706], [10.957, 4.529, 3.014], [2.443, 6.906, 1.538], [3.554, 5.709, 6.028], [2.778, 2.133, 8.081], [7.784, 1.773, 8.237], [8.91, 7.602, 2.642], [6.055, 4.966, 3.452], [2.936, 6.75, 8.191], [10.005, 1.499, 9.558], [1.736, 9.273, 0.59], [3.379, 10.296, 4.671], [1.413, 4.017, 7.446], [8.943, 8.305, 9.671], [8.92, 4.272, 1.32], [0.724, 1.721, 6.538], [7.935, 6.103, 10.933], [4.648, 0.894, 5.658], [3.604, 4.383, 8.199], [10.379, 0.559, 3.625], [2.443, 10.807, 6.897], [5.198, 10.455, 10.112], [9.929, 3.28, 7.604], [10.366, 10.203, 10.009], [6.371, 8.047, 9.878]], "P": [[5.597, 2.101, 5.661], [3.769, 7.424, 2.232], [7.942, 8.386, 3.629], [10.508, 0.163, 8.902], [9.226, 1.177, 2.749], [3.848, 5.74, 7.512], [2.325, 9.817, 5.667]], "Si": [[7.999, 4.489, 0.011], [5.12, 8.989, 9.465], [1.43, 7.683, 0.513], [9.048, 2.598, 8.795], [1.74, 0.971, 7.557], [6.204, 9.508, 6.813], [3.044, 5.57, 4.473], [9.39, 4.128, 2.836], [5.075, 0.378, 0.219], [0.155, 3.235, 6.717], [5.08, 3.705, 3.29], [6.603, 10.814, 2.71], [2.659, 10.149, 1.617], [0.412, 10.529, 3.509], [6.817, 6.527, 7.152], [7.748, 7.201, 9.767], [7.196, 5.656, 4.329], [10.061, 8.361, 1.79]]}}, "run_times": ["melt and quench on the learned potential PET-MAD-S 1.6 (with VASP's single points, to correct its pressure), 6 runs (96 to 102 atoms): 4,456 to 8,124 s each on 4 vCPUs (AMD EPYC, Intel Xeon).", "r²SCAN+rVV10 relaxation in VASP, 6 runs (96 to 102 atoms): 275 to 678 s each on 16 vCPUs (AMD EPYC, Intel Xeon).", "r²SCAN response to a field in VASP, 4 runs (96 to 102 atoms): 1,501 to 2,157 s each on 16 vCPUs (AMD EPYC).", "r²SCAN response to a field in VASP (again, by damped steps, as the Born charges had missed their sum rule), 2 runs (99 atoms): 1,676 to 3,863 s each on 16 vCPUs (AMD EPYC).", "r²SCAN+rVV10 force constants in VASP, 4 runs (96 to 102 atoms): 467 to 969 s each on 16 vCPUs (AMD EPYC).", "r²SCAN+rVV10 elastic constants in VASP, 6 runs (96 to 102 atoms): 670 to 2,261 s each on 16 vCPUs (AMD EPYC, Intel Xeon).", "HSE06 levels in VASP, 4 runs (96 to 102 atoms): 111 to 194 s each on 16 vCPUs (AMD EPYC, Intel Xeon).", "r²SCAN optical spectrum in VASP, 4 runs (96 to 102 atoms): 578 to 801 s each on 16 vCPUs (AMD EPYC, Intel Xeon)."]}